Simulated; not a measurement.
{"formula": "Sr(HSeO3)2", "space_group": "P-1", "property": "refractive index and optical absorption", "method": {"name": "r²SCAN+rVV10 by independent particles, moved to HSE06's gap, without excitons, local fields, phonons or spin–orbit coupling", "program": "dft", "known_error": "In our tests on 54 crystals with direct gaps over 1.2 eV, it missed the refractive index measured below the gap by 3% on average, while Abbe numbers were about a quarter too high, and absorption near the edge was often only half the measured."}, "notes": ["Local fields would lower the index and the absorption most for light polarised perpendicular to its layers. In our tests on four layered semiconductors, that index less the one within the layers was 0.2 to 0.6 too high, so a large birefringence may be half the real one, and a small one many times too small or of the wrong sign.", "Coordinates of k are in the reciprocal axes of the conventional cell.", "The remaining notes are on the crystal's structure and ground state.", "The gap in r²SCAN+rVV10 is typically 20 to 30% too narrow, by our tests."], "structure": {"cell": {"a": 5.866, "b": 7.249, "c": 7.609, "alpha": 96.45, "beta": 104.37, "gamma": 106.39}, "sites": [["Sr", "2i", 0.166, 0.2817, 0.4469], ["H", "2i", 0.2461, 0.0359, 0.9465], ["H", "2i", 0.4385, 0.0454, 0.6909], ["Se", "2i", 0.1494, 0.7583, 0.2256], ["Se", "2i", 0.4272, 0.7013, 0.8617], ["O", "2i", 0.0516, 0.5579, 0.311], ["O", "2i", 0.0624, 0.9169, 0.3476], ["O", "2i", 0.2591, 0.1329, 0.0545], ["O", "2i", 0.2811, 0.8588, 0.7821], ["O", "2i", 0.4726, 0.5853, 0.6798], ["O", "2i", 0.4794, 0.8291, 0.3431]], "relaxed_in": "r²SCAN+rVV10", "starting_structure": "a calculated one from the Materials Project"}, "values": {"refractive_index_at_long_wavelengths": 1.76, "electronic_permittivity": 3.11, "refractive_index_at_589_nm": 1.79, "refractive_index_at_589_nm_by_polarisation": {"at 14° from c": 1.7, "at 42° from a": 1.81, "at 30° from b": 1.85}, "birefringence_at_long_wavelengths": 0.14, "birefringence_at_589_nm": 0.149, "abbe_number": 41, "onset_of_direct_absorption_at_1_per_μm_eV": 5.95, "onset_above_band_gap_eV": 0.16, "onset_of_direct_absorption_at_10_per_μm_eV": 6.23, "direct_absorption_at_589_nm_per_μm": 0, "efficiency_of_an_ideal_solar_cell_0.5_μm_thick_by_direct_absorption_percent": 0.0}, "ground_state": {"method": "r²SCAN+rVV10", "program": "dft", "energy_above_hull_meV_per_atom": 0, "magnetic_order": "none"}, "notes_on_the_results": {"notes": ["Every transition is moved up by 1.05 eV, which makes the least direct gap 5.87 eV, as in HSE06. The band gap in HSE06 is 5.79 eV, and without phonons nothing is absorbed between the two.", "The transition across r²SCAN+rVV10's least direct gap, at a point near k = (−0.02, 0.13, 0.05), is weak: its Kane energy 2|p|²/m is 0.01 eV, as a mean over polarisations. The first transition at that point whose mean Kane energy is 1 eV or more lies 0.40 eV higher.", "Some polarisation reaches 1 per μm at 5.92 eV, and at 6.01 eV all of them do, a spread of 0.09 eV. The first polarisation lies at 35° from a and the last at 40° from b, 79° apart.", "Up to 13 eV, the mean ε₂, smoothed, has peaks of 3.8 at 7.0 eV and 3.2 at 10.8 eV.", "The onsets share the error of HSE06's gap. In our tests on crystals other than halides to which it gave 4 to 6 eV, HSE06 missed 14 measured band gaps by 0.4 eV on average, nearly always too narrow, and 28 edges of absorption by as much, either way."]}, "run_times": {"this_property": ["HSE06 single point with band energies (22 atoms, 18 k-points, bands at 10 k-points): 27 s on 16 vCPUs (AMD EPYC).", "r²SCAN+rVV10 single point with independent-particle optics, 2 runs (22 atoms, 60 k-points): 15 s (1 k-point for the optics, 51 empty bands) and 4.5 min (75 empty bands) on 16 vCPUs (AMD EPYC).", "Together these used 82 vCPU-minutes."]}}